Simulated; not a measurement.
{"formula": "AlSiTe", "space_group": "R-3m", "property": "core-level binding energy in X-ray photoemission", "of": {"line": "Te 3d5/2"}, "method": {"name": "HSE06 without the valence electrons' spin–orbit coupling, with a core electron taken out of one atom in a supercell of 54 atoms, and the valence electrons relaxed (ΔSCF)", "program": "dft", "known_error": "In our tests without moments, this calculation in HSE06 put 15 measured lines of elements past Ti too low by 0.4 to 2.8 eV, so only differences between one element's crystals should be set against measurements."}, "notes": ["The hole leaves the supercell charged. The DFT code adds 0.22 eV for its periodic images, with the electrons' permittivity of 6.8 to 8.9 that it gives in r²SCAN.", "Counted from the valence band's top, an energy tells as much of that top as of the atom's charge, and a spectrum that is counted from the Fermi level would lie higher.", "If the valence band's top is mainly of the p states of Te, spin–orbit coupling would raise it, and the energy with it, by tenths of an eV.", "The energies are the calculation's own, with no measured line to set their scale. In the supercell, the DFT code's search for a lower state of the electrons was off. Satellites, vibrations and surfaces are left out.", "The remaining notes are on the crystal's structure and ground state.", "Without spin–orbit coupling, a narrow gap in r²SCAN+rVV10 of a compound of Sb, Te, Hg or Tl can be too wide as well as too narrow."], "structure": {"cell": {"a": 3.993, "c": 35.346}, "sites": [["Al", "6c", 0, 0, 0.2458], ["Si", "6c", 0, 0, 0.177], ["Te", "6c", 0, 0, 0.3842]], "relaxed_in": "r²SCAN+rVV10", "starting_structure": "a calculated one, made by putting other elements into a structure from the Materials Project or the Crystallography Open Database and relaxing it with the learned potential PET-OMat"}, "values": {"binding_energy_from_the_valence_band_top_eV": 569.92, "counted_from": "the valence band's top"}, "ground_state": {"method": "r²SCAN+rVV10", "program": "dft", "energy_above_hull_meV_per_atom": 0, "magnetic_order": "none"}, "notes_on_the_results": {"notes": ["The same calculation in plain r²SCAN gives 572.85 eV. Part of that difference is the core's own, and alike in all of the element's crystals."]}, "run_times": {"this_property": ["HSE06 single point (6 atoms, 54 k-points): 10 s on 16 vCPUs (AMD EPYC).", "r²SCAN DFPT permittivity and Born charges with their ground state (6 atoms, 196 k-points, further k-points of its own for the field's response): 19 s on 16 vCPUs (AMD EPYC).", "pydefect, image-charge correction: 2 s on 4 vCPUs (AMD EPYC).", "HSE06 ΔSCF core-level binding energy from a ground state and a spin-polarised core-hole run (54 atoms, 6 k-points): 21 min on 32 vCPUs (Intel Xeon).", "r²SCAN+rVV10 single point (6 atoms, 54 k-points): 6 s on 4 vCPUs (AMD EPYC).", "r²SCAN single point (6 atoms, 54 k-points): 6 s on 4 vCPUs (AMD EPYC).", "r²SCAN ΔSCF core-level binding energy from a ground state and a spin-polarised core-hole run (54 atoms, 6 k-points): 93 s on 16 vCPUs (AMD EPYC).", "Together these used 12 vCPU-hours."]}}